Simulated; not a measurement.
{"formula": "NiPd5As4", "space_group": "C2/m", "property": "orbital make-up of the electronic states", "method": {"name": "r²SCAN, with Löwdin's projections of the states", "program": "our DFT code", "known_error": "In our tests on 61 crystals, our DFT code and VASP agreed within 0.05 eV on a centre and 1 point on a share nine times in ten, but another choice of orbitals often changes a share by 10 to 60% of itself, and typically moves a centre by 0.1 eV, or by 0.3 for an early metal's d and 0.7 for a metal's p."}, "notes": ["Our DFT code projects the states on free atoms' orbitals, made orthogonal by Löwdin's method, and our own script averages over energy, so counts and shares are approximate.", "A shell's centre is the mean energy of the middle 80% of its filled states, over all its element's atoms, and its marks are the means around their 10% and 90% points. Its count includes its share of the bonds, so a formally empty shell has one too.", "Energies are from the Fermi level, and states are counted down to −12 eV, or −17 for As 4s and As 4p. A shell may have gaps between its marks, so its centre is a mean and needn't be a level. Weight in a distant band can pull a mark far out, and the centre too.", "Densities of states are of both spins, and are converged to about 5%, except beside narrow peaks and in dips. Those at the Fermi level are averaged over about 0.1 eV, so beside a steep edge they take in its tail.", "The rest of the states lies in shells that aren't named, such as most elements' outer s, or in no orbital, as between the atoms. Most metals' empty p shells aren't projected on, so their neighbours' counts and shares take in part of that weight."], "structure": {"cell": {"a": 15.759, "b": 3.681, "c": 5.686, "beta": 102.1}, "sites": [["Ni", "2a", 0, 0, 0], ["Pd", "2c", 0, 0, 0.5], ["Pd", "4i", 0.2899, 0, 0.8829], ["Pd", "4i", 0.3213, 0, 0.4127], ["As", "4i", 0.1354, 0, 0.286], ["As", "4i", 0.4342, 0, 0.1752]], "relaxed_in": "r²SCAN", "starting_structure": "a calculated one from the Alexandria database"}, "values": {"filled_shells": {"Ni 3d": {"electrons_per_atom": 8.8, "centre_eV": -2.47, "lower_mark_eV": -4.4, "upper_mark_eV": -1.2}, "Pd 4d": {"electrons_per_atom": 9.2, "centre_eV": -3.24, "lower_mark_eV": -5.3, "upper_mark_eV": -1.4}, "As 4s": {"electrons_per_atom": 1.7, "centre_eV": -11.57, "lower_mark_eV": -13.0, "upper_mark_eV": -4.8}, "As 4p": {"electrons_per_atom": 3.4, "centre_eV": -4.25, "lower_mark_eV": -6.4, "upper_mark_eV": -0.8}}, "states_at_the_fermi_level_per_eV_per_atom": 0.37, "mean_states_per_eV_per_atom_in_ranges_from_the_fermi_level": {"−1.5 to 0 eV": 0.64, "−0.3 to 0 eV": 0.4, "0 to 0.3 eV": 0.37, "0 to 1.5 eV": 0.39}, "shares_at_the_fermi_level_percent": {"As 4p": 40, "Pd 4d": 37, "Ni 3d": 8, "As 4s": 7, "the rest": 8}, "states_at_the_fermi_level_per_eV_per_atom_of_its_element": {"Ni 3d": 0.31, "Pd 4d": 0.28, "As 4s": 0.063, "As 4p": 0.37}}, "ground_state": {"method": "r²SCAN", "program": "our DFT code", "energy_above_hull_meV_per_atom": 77, "magnetic_order": "none"}, "notes_on_the_results": {"notes": ["Within 1.5 eV of the Fermi level the density of states, per eV and atom and averaged over about 0.1 eV, is highest (0.79) at −1.30 eV. Within 1.5 eV of the Fermi level it is lowest (0.34) at +1.15 eV."]}, "run_times": {"this_property": ["Our DFT code, r²SCAN single point with density of states (10 atoms, 700 k-points, 3,888-point k-mesh for the density of states): 58 s on 16 vCPUs (AMD EPYC)."]}}